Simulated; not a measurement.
{"formula": "Ca6Co3RhO12", "space_group": "P-1", "property": "band gap and magnetic moments under pressure", "method": {"name": "r²SCAN+U (U = 2.3 eV on Co), from cells of slightly less and more volume with the shape and atoms relaxed, at 0 K", "program": "dft", "known_error": "In our tests of r²SCAN on nine mostly stiff crystals without moments, the gap's dE/d ln V was on average 1.0 eV from the measured one and its dE/dP 7 meV per GPa, though a soft crystal's error per GPa can be many times that, and those tests say nothing of a magnet's slopes."}, "notes": ["The remaining notes are on the crystal's structure and ground state.", "The crystal's structure is within 0.1 Å of space group R-3.", "r²SCAN+U can choose the wrong magnetic order, or give one to a crystal that really has none.", "With a U, an order of the d orbitals can distort a crystal far more than it really does."], "caution": "The crystal's structure or ground state is in some doubt; see the notes after the results.", "structure": {"cell": {"a": 6.323, "b": 6.341, "c": 6.365, "alpha": 91.49, "beta": 91.59, "gamma": 91.51}, "sites": [["Ca", "2i", 0.1114, 0.7593, 0.383], ["Ca", "2i", 0.2358, 0.617, 0.8892], ["Ca", "2i", 0.3812, 0.1133, 0.7611], ["Co", "1a", 0, 0, 0], ["Co", "2i", 0.2496, 0.2386, 0.2421], ["Rh", "1h", 0.5, 0.5, 0.5], ["O", "2i", 0.0441, 0.9078, 0.7143], ["O", "2i", 0.0882, 0.2854, 0.9494], ["O", "2i", 0.2067, 0.4178, 0.5449], ["O", "2i", 0.2877, 0.9535, 0.088], ["O", "2i", 0.4123, 0.5383, 0.2055], ["O", "2i", 0.4595, 0.7956, 0.5842]], "relaxed_in": "r²SCAN+U (U = 2.3 eV on Co)", "starting_structure": "a calculated one from the Materials Project"}, "values": {"gap_slope_with_pressure_meV_per_GPa": null, "gap_slope_with_log_volume_eV": null, "least_direct_gap_slope_with_log_volume_eV": null, "log_moment_slope_with_log_volume": null, "hydrostatic_bulk_modulus_GPa": null}, "ground_state": {"method": "r²SCAN+U", "program": "dft", "energy_above_hull_meV_per_atom": 27, "band_gap_eV": 0.16, "magnetic_order": "ferrimagnetic"}, "notes_on_the_results": {"notes": ["Under pressure the cell's shape doesn't follow smoothly, so the numbers that follow may be far off, and don't count as results. With 1% less and more volume (steps of 0.01 in ln V), and the shape and atoms relaxed, in the same magnetic order, the pressure changes by +1.35 and −1.29 GPa, which is a bulk modulus of 132 GPa. Each 1% of volume changes a by 0.33%, b by 0.33% and c by 0.35%, and the angles too. The r²SCAN+U gap changes by −5 meV when squeezed and by +6 meV when stretched, so dE/d ln V is 0.53 eV and dE/dP is −4.0 meV per GPa. The least direct gap changes by −5 meV when squeezed and by +6 meV when stretched, so its dE/d ln V is 0.57 eV and its dE/dP is −4.3 meV per GPa. The integral of the spin density's size, which is 0.32 μB per atom, changes by −0.56% when squeezed and by +0.57% when stretched, so d ln m/d ln V is 0.57. The net moment doesn't change.", "The remaining notes are on the crystal's structure and ground state.", "The crystal's relaxation began in space group R-3 with 22 atoms in the primitive cell, and didn't keep that symmetry.", "The crystal has moments on Rh, which has no U, and in our tests on such compounds so narrow a gap in r²SCAN+U was typically a seventh of HSE06's.", "The ground state leaves out spin–orbit coupling, which is strong on Rh, and can change or remove the moments, and with them the order and any gap."]}, "run_times": {"this_property": ["r²SCAN+U relaxation in a fixed cell, 11 runs (22 atoms, 144 k-points, spin-polarised): from 42 s (1 step) to 12 min (17 steps) on 16 vCPUs (AMD EPYC), summing to 37 min.", "r²SCAN+U single point with band energies, 3 runs (22 atoms, 144 k-points, bands at 225 k-points, spin-polarised): 58 to 98 s each on 16 vCPUs (AMD EPYC), summing to 3.8 min.", "Together these used 11 vCPU-hours."]}}